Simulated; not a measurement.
{"material": "amorphous Sc₀.₆Al₀.₄O₁.₅ on 4H-SiC", "family": "amorphous insulators on GaN and silicon carbide", "design": {"channel": "4H-SiC", "host": "Sc", "guest": "Al", "share": 0.4, "nitrogen": 0}, "what": "one periodic stack of amorphous Sc₀.₆Al₀.₄O₁.₅ and 4H-SiC(0001), with two interfaces", "formula": "Al17Sc25C120H24O75Si120", "method": "Quenched from the melt with the learned potential PET-MAD, and partly relaxed in r²SCAN with the channel's inner planes held. The barriers use this stack's line-up, HSE06 edges for the channel, and dielectric-dependent PBE0 edges for the vibrating glass. The channel is two mirrored halves, whose backs are capped with hydrogen and face each other across a gap.", "check_against_measurements": {"summary": "Barriers for holes were compared with 18 photoemission values from three groups, mostly of simple oxides on GaN. A change of insulator within one group's values was 0.63 eV off, against 1.03 eV for predicting no change, but among the metal oxides alone it was hardly better than predicting no change. Barriers for electrons failed the same check (1.6 eV off, no better than no change), and oxynitrides, the interface's own dipole and the other properties are unchecked.", "properties": {"barrier for holes": {"bar": "missed, with an error in a change of 0.63 eV, where 0.5 was allowed and predicting no change gives 1.03", "least_change_taken_as_resolved": "0.65 eV"}}, "failed": {"barrier for electrons": "an error in a change of 1.63 eV, against a bar of 0.50 and 1.60 for predicting no change"}}, "known_limit": "Against 12 measured cases on GaN and SiC, ten of this method's conduction edges were within about 0.8 eV, as often high as low. MgO's was about 3 eV too low, and that of an oxide of Al and Ti 1.5 eV too high. So a change in the barrier for electrons between insulators was no better than predicting none.", "caveats": ["By our own rule, a cell is partly crystallised if its cations' strongest Bragg peak is over half a perfect crystal's. Glassy ones have 0.15 to 0.4 of it, and some lie between.", "The hybrid's gaps of these glasses can miss those of real films by about 2 eV either way. Silica's is 9.9 eV against a measured 8.9 (Afanas'ev and Stesmans, 2000), and MgO's barriers on GaN are 2.3 eV for holes and 0.1 for electrons, against a measured 1.2 and 2.8 (Supardan and colleagues, 2019)."], "quench_ps": 13.8, "partly_crystallised": false, "strongest_bragg_peak_of_the_cations": 0.235, "barriers_ev": {"electrons": 1.233, "holes": 2.082}, "r2scan_gap_at_one_k_point_ev": 3.115, "largest_force_left_ev_angstrom": 0.07, "structure_from_learned_potential": {"lattice_angstrom": [[9.228, 5.328, 0.0], [-9.228, 5.328, 0.0], [0.0, 0.0, 43.98]], "sites_fractional": [["Si", 0.0024, 0.5059, 0.6226], ["Si", 0.1663, 0.8373, 0.6229], ["Si", 0.9957, 0.9995, 0.6246], ["Si", 0.1627, 0.3368, 0.6244], ["Si", 0.335, 0.6684, 0.6229], ["Si", 0.3313, 0.1701, 0.6233], ["Si", 0.4991, 0.4998, 0.6206], ["Si", 0.6658, 0.8327, 0.6242], ["Si", 0.5025, 0.0041, 0.6245], ["Si", 0.6618, 0.3371, 0.6224], ["Si", 0.8346, 0.6708, 0.6239], ["Si", 0.8364, 0.1766, 0.6244], ["C", 0.1691, 0.6716, 0.6088], ["C", 0.3347, 0.004, 0.6096], ["C", 0.1632, 0.1678, 0.6102], ["C", 0.3316, 0.5008, 0.6087], ["C", 0.5015, 0.8366, 0.6095], ["C", 0.4963, 0.3328, 0.6074], ["C", 0.6677, 0.6685, 0.6086], ["C", 0.8314, 0.004, 0.6107], ["C", 0.6672, 0.1708, 0.6097], ["C", 0.8327, 0.5033, 0.6096], ["C", 0.9996, 0.836, 0.6088], ["C", 0.9997, 0.338, 0.6083], ["Si", 0.1672, 0.6675, 0.5659], ["Si", 0.3337, 0.0007, 0.5662], ["Si", 0.1657, 0.1666, 0.5665], ["Si", 0.3325, 0.4999, 0.5658], ["Si", 0.5005, 0.8341, 0.5663], ["Si", 0.499, 0.3326, 0.5651], ["Si", 0.6673, 0.6674, 0.5658], ["Si", 0.8329, 0.0009, 0.5667], ["Si", 0.6669, 0.1671, 0.5663], ["Si", 0.8332, 0.5006, 0.5661], ["Si", 0.9998, 0.8337, 0.566], ["Si", 0.9998, 0.3339, 0.5658], ["C", 0.1667, 0.5, 0.5517], ["C", 0.3333, 0.8333, 0.5517], ["C", 0.1667, 1.0, 0.5517], ["C", 0.3333, 0.3333, 0.5517], ["C", 0.5, 0.6667, 0.5517], ["C", 0.5, 0.1667, 0.5517], ["C", 0.6667, 0.5, 0.5517], ["C", 0.8333, 0.8333, 0.5517], ["C", 0.6667, 1.0, 0.5517], ["C", 0.8333, 0.3333, 0.5517], ["C", 0.0, 0.6667, 0.5517], ["C", 0.0, 0.1667, 0.5517], ["Si", 0.1667, 0.5, 0.5086], ["Si", 0.3333, 0.8333, 0.5086], ["Si", 0.1667, 1.0, 0.5086], ["Si", 0.3333, 0.3333, 0.5086], ["Si", 0.5, 0.6667, 0.5086], ["Si", 0.5, 0.1667, 0.5086], ["Si", 0.6667, 0.5, 0.5086], ["Si", 0.8333, 0.8333, 0.5086], ["Si", 0.6667, 1.0, 0.5086], ["Si", 0.8333, 0.3333, 0.5086], ["Si", 0.0, 0.6667, 0.5086], ["Si", 0.0, 0.1667, 0.5086], ["C", 0.1667, 0.6667, 0.4943], ["C", 0.3333, 0.0, 0.4943], ["C", 0.1667, 0.1667, 0.4943], ["C", 0.3333, 0.5, 0.4943], ["C", 0.5, 0.8333, 0.4943], ["C", 0.5, 0.3333, 0.4943], ["C", 0.6667, 0.6667, 0.4943], ["C", 0.8333, 0.0, 0.4943], ["C", 0.6667, 0.1667, 0.4943], ["C", 0.8333, 0.5, 0.4943], ["C", 0.0, 0.8333, 0.4943], ["C", 0.0, 0.3333, 0.4943], ["Si", 0.1667, 0.6667, 0.4513], ["Si", 0.3333, 0.0, 0.4513], ["Si", 0.1667, 0.1667, 0.4513], ["Si", 0.3333, 0.5, 0.4513], ["Si", 0.5, 0.8333, 0.4513], ["Si", 0.5, 0.3333, 0.4513], ["Si", 0.6667, 0.6667, 0.4513], ["Si", 0.8333, 0.0, 0.4513], ["Si", 0.6667, 0.1667, 0.4513], ["Si", 0.8333, 0.5, 0.4513], ["Si", 0.0, 0.8333, 0.4513], ["Si", 0.0, 0.3333, 0.4513], ["C", 1.0, 0.5, 0.4372], ["C", 0.1667, 0.8333, 0.4372], ["C", 0.0, 0.0, 0.4372], ["C", 0.1667, 0.3333, 0.4372], ["C", 0.3333, 0.6667, 0.4372], ["C", 0.3333, 0.1667, 0.4372], ["C", 0.5, 0.5, 0.4372], ["C", 0.6667, 0.8333, 0.4372], ["C", 0.5, 1.0, 0.4372], ["C", 0.6667, 0.3333, 0.4372], ["C", 0.8333, 0.6667, 0.4372], ["C", 0.8333, 0.1667, 0.4372], ["Si", 1.0, 0.5, 0.3941], ["Si", 0.1667, 0.8333, 0.3941], ["Si", 0.0, 0.0, 0.3941], ["Si", 0.1667, 0.3333, 0.3941], ["Si", 0.3333, 0.6667, 0.3941], ["Si", 0.3333, 0.1667, 0.3941], ["Si", 0.5, 0.5, 0.3941], ["Si", 0.6667, 0.8333, 0.3941], ["Si", 0.5, 1.0, 0.3941], ["Si", 0.6667, 0.3333, 0.3941], ["Si", 0.8333, 0.6667, 0.3941], ["Si", 0.8333, 0.1667, 0.3941], ["C", 0.1667, 0.6667, 0.3798], ["C", 0.3333, 0.0, 0.3798], ["C", 0.1667, 0.1667, 0.3798], ["C", 0.3333, 0.5, 0.3798], ["C", 0.5, 0.8333, 0.3798], ["C", 0.5, 0.3333, 0.3798], ["C", 0.6667, 0.6667, 0.3798], ["C", 0.8333, 0.0, 0.3798], ["C", 0.6667, 0.1667, 0.3798], ["C", 0.8333, 0.5, 0.3798], ["C", 0.0, 0.8333, 0.3798], ["C", 0.0, 0.3333, 0.3798], ["H", 0.1667, 0.6667, 0.3554], ["H", 0.3333, 0.0, 0.3554], ["H", 0.1667, 0.1667, 0.3554], ["H", 0.3333, 0.5, 0.3554], ["H", 0.5, 0.8333, 0.3554], ["H", 0.5, 0.3333, 0.3554], ["H", 0.6667, 0.6667, 0.3554], ["H", 0.8333, 0.0, 0.3554], ["H", 0.6667, 0.1667, 0.3554], ["H", 0.8333, 0.5, 0.3554], ["H", 0.0, 0.8333, 0.3554], ["H", 0.0, 0.3333, 0.3554], ["Si", 0.9979, 0.4983, 0.9993], ["Si", 0.1692, 0.8346, 0.0016], ["Si", 0.0025, 0.0006, 0.9998], ["Si", 0.1655, 0.3307, 0.0007], ["Si", 0.3334, 0.6689, 0.9995], ["Si", 0.3319, 0.1673, 0.9987], ["Si", 0.5028, 0.5025, 0.0005], ["Si", 0.6683, 0.8324, 0.9991], ["Si", 0.5002, 0.0045, 0.9981], ["Si", 0.6681, 0.3362, 0.9996], ["Si", 0.8322, 0.6664, 0.0009], ["Si", 0.8332, 0.1651, 0.9992], ["C", 0.1658, 0.665, 0.014], ["C", 0.3352, 0.0032, 0.014], ["C", 0.1675, 0.1663, 0.0146], ["C", 0.3332, 0.5011, 0.0135], ["C", 0.501, 0.8366, 0.0127], ["C", 0.4996, 0.3328, 0.0134], ["C", 0.6674, 0.6674, 0.0152], ["C", 0.8345, 0.9997, 0.0135], ["C", 0.6669, 0.1681, 0.0132], ["C", 0.8334, 0.5004, 0.0143], ["C", 0.0003, 0.8331, 0.0142], ["C", 0.9994, 0.3327, 0.0138], ["Si", 0.1665, 0.666, 0.0572], ["Si", 0.3341, 0.0011, 0.0571], ["Si", 0.1669, 0.1664, 0.0573], ["Si", 0.3333, 0.5004, 0.057], ["Si", 0.5003, 0.8343, 0.0566], ["Si", 0.4999, 0.3329, 0.0569], ["Si", 0.6668, 0.6669, 0.0576], ["Si", 0.8336, 1.0, 0.0568], ["Si", 0.6664, 0.1666, 0.0568], ["Si", 0.8332, 0.4999, 0.0573], ["Si", 0.9997, 0.8334, 0.0573], ["Si", 0.9997, 0.3331, 0.057], ["C", 0.1667, 0.5, 0.0714], ["C", 0.3333, 0.8333, 0.0714], ["C", 0.1667, 1.0, 0.0714], ["C", 0.3333, 0.3333, 0.0714], ["C", 0.5, 0.6667, 0.0714], ["C", 0.5, 0.1667, 0.0714], ["C", 0.6667, 0.5, 0.0714], ["C", 0.8333, 0.8333, 0.0714], ["C", 0.6667, 1.0, 0.0714], ["C", 0.8333, 0.3333, 0.0714], ["C", 0.0, 0.6667, 0.0714], ["C", 0.0, 0.1667, 0.0714], ["Si", 0.1667, 0.5, 0.1145], ["Si", 0.3333, 0.8333, 0.1145], ["Si", 0.1667, 1.0, 0.1145], ["Si", 0.3333, 0.3333, 0.1145], ["Si", 0.5, 0.6667, 0.1145], ["Si", 0.5, 0.1667, 0.1145], ["Si", 0.6667, 0.5, 0.1145], ["Si", 0.8333, 0.8333, 0.1145], ["Si", 0.6667, 1.0, 0.1145], ["Si", 0.8333, 0.3333, 0.1145], ["Si", 0.0, 0.6667, 0.1145], ["Si", 0.0, 0.1667, 0.1145], ["C", 0.1667, 0.6667, 0.1288], ["C", 0.3333, 0.0, 0.1288], ["C", 0.1667, 0.1667, 0.1288], ["C", 0.3333, 0.5, 0.1288], ["C", 0.5, 0.8333, 0.1288], ["C", 0.5, 0.3333, 0.1288], ["C", 0.6667, 0.6667, 0.1288], ["C", 0.8333, 0.0, 0.1288], ["C", 0.6667, 0.1667, 0.1288], ["C", 0.8333, 0.5, 0.1288], ["C", 0.0, 0.8333, 0.1288], ["C", 0.0, 0.3333, 0.1288], ["Si", 0.1667, 0.6667, 0.1718], ["Si", 0.3333, 0.0, 0.1718], ["Si", 0.1667, 0.1667, 0.1718], ["Si", 0.3333, 0.5, 0.1718], ["Si", 0.5, 0.8333, 0.1718], ["Si", 0.5, 0.3333, 0.1718], ["Si", 0.6667, 0.6667, 0.1718], ["Si", 0.8333, 0.0, 0.1718], ["Si", 0.6667, 0.1667, 0.1718], ["Si", 0.8333, 0.5, 0.1718], ["Si", 0.0, 0.8333, 0.1718], ["Si", 0.0, 0.3333, 0.1718], ["C", 1.0, 0.5, 0.1859], ["C", 0.1667, 0.8333, 0.1859], ["C", 0.0, 0.0, 0.1859], ["C", 0.1667, 0.3333, 0.1859], ["C", 0.3333, 0.6667, 0.1859], ["C", 0.3333, 0.1667, 0.1859], ["C", 0.5, 0.5, 0.1859], ["C", 0.6667, 0.8333, 0.1859], ["C", 0.5, 1.0, 0.1859], ["C", 0.6667, 0.3333, 0.1859], ["C", 0.8333, 0.6667, 0.1859], ["C", 0.8333, 0.1667, 0.1859], ["Si", 1.0, 0.5, 0.229], ["Si", 0.1667, 0.8333, 0.229], ["Si", 0.0, 0.0, 0.229], ["Si", 0.1667, 0.3333, 0.229], ["Si", 0.3333, 0.6667, 0.229], ["Si", 0.3333, 0.1667, 0.229], ["Si", 0.5, 0.5, 0.229], ["Si", 0.6667, 0.8333, 0.229], ["Si", 0.5, 1.0, 0.229], ["Si", 0.6667, 0.3333, 0.229], ["Si", 0.8333, 0.6667, 0.229], ["Si", 0.8333, 0.1667, 0.229], ["C", 0.1667, 0.6667, 0.2433], ["C", 0.3333, 0.0, 0.2433], ["C", 0.1667, 0.1667, 0.2433], ["C", 0.3333, 0.5, 0.2433], ["C", 0.5, 0.8333, 0.2433], ["C", 0.5, 0.3333, 0.2433], ["C", 0.6667, 0.6667, 0.2433], ["C", 0.8333, 0.0, 0.2433], ["C", 0.6667, 0.1667, 0.2433], ["C", 0.8333, 0.5, 0.2433], ["C", 0.0, 0.8333, 0.2433], ["C", 0.0, 0.3333, 0.2433], ["H", 0.1667, 0.6667, 0.2677], ["H", 0.3333, 0.0, 0.2677], ["H", 0.1667, 0.1667, 0.2677], ["H", 0.3333, 0.5, 0.2677], ["H", 0.5, 0.8333, 0.2677], ["H", 0.5, 0.3333, 0.2677], ["H", 0.6667, 0.6667, 0.2677], ["H", 0.8333, 0.0, 0.2677], ["H", 0.6667, 0.1667, 0.2677], ["H", 0.8333, 0.5, 0.2677], ["H", 0.0, 0.8333, 0.2677], ["H", 0.0, 0.3333, 0.2677], ["Al", 0.162, 0.1691, 0.9395], ["Sc", 0.2477, 0.8351, 0.749], ["O", 0.6736, 0.8201, 0.9623], ["Sc", 0.1662, 0.0102, 0.6897], ["O", 0.3993, 0.4181, 0.711], ["O", 0.5702, 0.3468, 0.8958], ["O", 0.5477, 0.2812, 0.7126], ["O", 0.3736, 0.2136, 0.8052], ["Sc", 0.6425, 0.4935, 0.7396], ["Sc", 0.1842, 0.5819, 0.8149], ["O", 0.4154, 0.0184, 0.768], ["O", 0.8702, 0.5885, 0.7438], ["O", 0.4362, 0.94, 0.8268], ["O", 0.464, 0.7742, 0.7168], ["O", 0.2795, 0.4024, 0.7685], ["O", 0.1269, 0.8416, 0.7827], ["Al", 0.0872, 0.5906, 0.8914], ["O", 0.8476, 0.2083, 0.6619], ["O", 0.3045, 0.9696, 0.7121], ["O", 0.9762, 0.1537, 0.9102], ["Al", 0.9092, 0.963, 0.8987], ["O", 0.6824, 0.897, 0.8261], ["O", 0.1039, 0.012, 0.9102], ["Sc", 0.0197, 0.8153, 0.936], ["Sc", 0.5004, 0.1968, 0.9298], ["O", 0.2247, 0.6455, 0.7666], ["O", 0.2932, 0.3194, 0.9142], ["O", 0.9739, 0.8528, 0.7117], ["O", 0.4027, 0.6597, 0.8078], ["O", 0.1635, 0.4859, 0.9036], ["Sc", 0.8236, 0.6975, 0.8617], ["O", 0.369, 0.0454, 0.8996], ["Sc", 0.4096, 0.6371, 0.7643], ["O", 0.3314, 0.1809, 0.6616], ["Sc", 0.0234, 0.4882, 0.7468], ["Al", 0.6305, 0.9282, 0.7323], ["O", 0.726, 0.1548, 0.8038], ["O", 0.0154, 0.1831, 0.8157], ["O", 0.604, 0.5754, 0.7774], ["O", 0.675, 0.6563, 0.7084], ["O", 0.9225, 0.9357, 0.7718], ["Al", 0.9046, 0.269, 0.8153], ["O", 0.1513, 0.7615, 0.9091], ["O", 0.1999, 0.4381, 0.8395], ["O", 0.7354, 0.4744, 0.8429], ["O", 0.1698, 0.3196, 0.9633], ["Sc", 0.4929, 0.6314, 0.6883], ["O", 0.4894, 0.0128, 0.9601], ["Al", 0.0144, 0.3684, 0.6823], ["O", 0.6213, 0.328, 0.7677], ["Sc", 0.8887, 0.9675, 0.8184], ["O", 0.8269, 0.6692, 0.9631], ["O", 0.1451, 0.3429, 0.6608], ["O", 0.8775, 0.3943, 0.7065], ["O", 0.2445, 0.2311, 0.8616], ["Sc", 0.254, 0.3133, 0.8139], ["O", 0.9077, 0.3089, 0.8558], ["O", 0.8269, 0.7397, 0.8171], ["Sc", 0.3163, 0.4964, 0.9359], ["Sc", 0.7553, 0.3498, 0.8733], ["Sc", 0.3037, 0.0074, 0.8069], ["O", 0.9818, 0.4888, 0.9622], ["O", 0.2092, 0.9586, 0.8489], ["Sc", 0.5902, 0.6765, 0.8188], ["O", 0.6363, 0.3358, 0.6594], ["O", 0.3485, 0.6732, 0.6602], ["O", 0.8443, 0.6825, 0.6614], ["O", 0.8297, 0.1637, 0.9625], ["O", 0.7277, 0.9459, 0.9042], ["O", 0.7327, 0.2291, 0.9148], ["O", 0.1363, 0.6803, 0.7143], ["O", 0.6334, 0.0937, 0.7265], ["O", 0.5075, 0.0063, 0.662], ["Al", 0.4737, 0.3364, 0.6817], ["O", 0.3258, 0.1699, 0.9606], ["Al", 0.5785, 0.7785, 0.8921], ["Sc", 0.3372, 0.8383, 0.9349], ["O", 0.4672, 0.4572, 0.8326], ["Al", 0.6715, 0.6724, 0.943], ["Al", 0.8006, 0.1122, 0.9246], ["O", 0.4317, 0.8094, 0.8957], ["Sc", 0.5798, 0.3862, 0.8075], ["O", 0.0115, 0.5143, 0.6598], ["Al", 0.5934, 0.971, 0.8047], ["Sc", 0.453, 0.4263, 0.879], ["Sc", 0.9488, 0.6236, 0.6955], ["Al", 0.8146, 0.8194, 0.6861], ["O", 0.147, 0.6626, 0.854], ["O", 0.1773, 0.8367, 0.9645], ["O", 0.9293, 0.9262, 0.861], ["Sc", 0.6904, 0.2186, 0.6888], ["O", 0.1305, 0.137, 0.7242], ["O", 0.6745, 0.343, 0.9615], ["O", 0.515, 0.5175, 0.9635], ["O", 0.8322, 0.7695, 0.9116], ["O", 0.5205, 0.6183, 0.9146], ["Sc", 0.0972, 0.3108, 0.8747], ["Al", 0.2308, 0.0739, 0.879], ["Sc", 0.9138, 0.7453, 0.7763], ["O", 0.1049, 0.387, 0.7191], ["O", 0.9936, 0.4288, 0.7923], ["Al", 0.958, 0.9892, 0.7341], ["O", 0.0232, 0.0066, 0.9624], ["O", 0.1702, 0.8435, 0.6604], ["Sc", 0.3335, 0.8301, 0.6856], ["O", 0.496, 0.4856, 0.6576], ["O", 0.3287, 0.6721, 0.9616], ["O", 0.7948, 0.9519, 0.7158], ["O", 0.6669, 0.8101, 0.6614], ["O", 0.5799, 0.8698, 0.77], ["Al", 0.5368, 0.1678, 0.7459], ["Sc", 0.3199, 0.8661, 0.8656], ["Al", 0.2273, 0.3288, 0.7311], ["O", 0.983, 0.9803, 0.6617], ["O", 0.6292, 0.6834, 0.8648], ["O", 0.8983, 0.5055, 0.9029], ["Al", 0.8335, 0.3949, 0.9382]]}, "structure_after_r2scan": {"lattice_angstrom": [[9.228, 5.328, 0.0], [-9.228, 5.328, 0.0], [0.0, 0.0, 43.98]], "sites_fractional": [["Si", 0.0022, 0.5025, 0.6226], ["Si", 0.1678, 0.8356, 0.6232], ["Si", 0.996, 0.9967, 0.6247], ["Si", 0.1625, 0.334, 0.6243], ["Si", 0.3357, 0.6662, 0.6233], ["Si", 0.3306, 0.167, 0.6227], ["Si", 0.4992, 0.4971, 0.6203], ["Si", 0.666, 0.8289, 0.6245], ["Si", 0.5025, 0.0014, 0.6243], ["Si", 0.6624, 0.3345, 0.622], ["Si", 0.8354, 0.6677, 0.6237], ["Si", 0.8361, 0.1727, 0.6241], ["C", 0.1691, 0.6692, 0.6093], ["C", 0.3351, 0.0017, 0.6095], ["C", 0.1629, 0.1656, 0.6101], ["C", 0.3318, 0.4989, 0.6088], ["C", 0.5021, 0.8341, 0.6097], ["C", 0.4965, 0.3305, 0.6072], ["C", 0.668, 0.6658, 0.6086], ["C", 0.8314, 0.0007, 0.6109], ["C", 0.6674, 0.1682, 0.6096], ["C", 0.8333, 0.5007, 0.6094], ["C", 0.0005, 0.8339, 0.609], ["C", 0.9997, 0.3353, 0.6082], ["Si", 0.1673, 0.6672, 0.5661], ["Si", 0.3338, 0.0003, 0.5662], ["Si", 0.1655, 0.1662, 0.5665], ["Si", 0.3324, 0.4996, 0.5659], ["Si", 0.5007, 0.8336, 0.5664], ["Si", 0.499, 0.3322, 0.5651], ["Si", 0.6673, 0.6669, 0.5658], ["Si", 0.8328, 0.0001, 0.5668], ["Si", 0.6668, 0.1666, 0.5662], ["Si", 0.8333, 0.5002, 0.5661], ["Si", 0.0002, 0.8335, 0.5661], ["Si", 0.9998, 0.3335, 0.5658], ["C", 0.1667, 0.5, 0.5517], ["C", 0.3333, 0.8333, 0.5517], ["C", 0.1667, 1.0, 0.5517], ["C", 0.3333, 0.3333, 0.5517], ["C", 0.5, 0.6667, 0.5517], ["C", 0.5, 0.1667, 0.5517], ["C", 0.6667, 0.5, 0.5517], ["C", 0.8333, 0.8333, 0.5517], ["C", 0.6667, 1.0, 0.5517], ["C", 0.8333, 0.3333, 0.5517], ["C", 0.0, 0.6667, 0.5517], ["C", 0.0, 0.1667, 0.5517], ["Si", 0.1667, 0.5, 0.5086], ["Si", 0.3333, 0.8333, 0.5086], ["Si", 0.1667, 1.0, 0.5086], ["Si", 0.3333, 0.3333, 0.5086], ["Si", 0.5, 0.6667, 0.5086], ["Si", 0.5, 0.1667, 0.5086], ["Si", 0.6667, 0.5, 0.5086], ["Si", 0.8333, 0.8333, 0.5086], ["Si", 0.6667, 1.0, 0.5086], ["Si", 0.8333, 0.3333, 0.5086], ["Si", 0.0, 0.6667, 0.5086], ["Si", 0.0, 0.1667, 0.5086], ["C", 0.1667, 0.6667, 0.4943], ["C", 0.3333, 0.0, 0.4943], ["C", 0.1667, 0.1667, 0.4943], ["C", 0.3333, 0.5, 0.4943], ["C", 0.5, 0.8333, 0.4943], ["C", 0.5, 0.3333, 0.4943], ["C", 0.6667, 0.6667, 0.4943], ["C", 0.8333, 0.0, 0.4943], ["C", 0.6667, 0.1667, 0.4943], ["C", 0.8333, 0.5, 0.4943], ["C", 0.0, 0.8333, 0.4943], ["C", 0.0, 0.3333, 0.4943], ["Si", 0.1667, 0.6667, 0.4513], ["Si", 0.3333, 0.0, 0.4513], ["Si", 0.1667, 0.1667, 0.4513], ["Si", 0.3333, 0.5, 0.4513], ["Si", 0.5, 0.8333, 0.4513], ["Si", 0.5, 0.3333, 0.4513], ["Si", 0.6667, 0.6667, 0.4513], ["Si", 0.8333, 0.0, 0.4513], ["Si", 0.6667, 0.1667, 0.4513], ["Si", 0.8333, 0.5, 0.4513], ["Si", 0.0, 0.8333, 0.4513], ["Si", 0.0, 0.3333, 0.4513], ["C", 1.0, 0.5, 0.4372], ["C", 0.1667, 0.8333, 0.4372], ["C", 0.0, 0.0, 0.4372], ["C", 0.1667, 0.3333, 0.4372], ["C", 0.3333, 0.6667, 0.4372], ["C", 0.3333, 0.1667, 0.4372], ["C", 0.5, 0.5, 0.4372], ["C", 0.6667, 0.8333, 0.4372], ["C", 0.5, 1.0, 0.4372], ["C", 0.6667, 0.3333, 0.4372], ["C", 0.8333, 0.6667, 0.4372], ["C", 0.8333, 0.1667, 0.4372], ["Si", 1.0, 0.5, 0.3941], ["Si", 0.1667, 0.8333, 0.3941], ["Si", 0.0, 0.0, 0.3941], ["Si", 0.1667, 0.3333, 0.3941], ["Si", 0.3333, 0.6667, 0.3941], ["Si", 0.3333, 0.1667, 0.3941], ["Si", 0.5, 0.5, 0.3941], ["Si", 0.6667, 0.8333, 0.3941], ["Si", 0.5, 1.0, 0.3941], ["Si", 0.6667, 0.3333, 0.3941], ["Si", 0.8333, 0.6667, 0.3941], ["Si", 0.8333, 0.1667, 0.3941], ["C", 0.1667, 0.6667, 0.3798], ["C", 0.3333, 0.0, 0.3798], ["C", 0.1667, 0.1667, 0.3798], ["C", 0.3333, 0.5, 0.3798], ["C", 0.5, 0.8333, 0.3798], ["C", 0.5, 0.3333, 0.3798], ["C", 0.6667, 0.6667, 0.3798], ["C", 0.8333, 0.0, 0.3798], ["C", 0.6667, 0.1667, 0.3798], ["C", 0.8333, 0.5, 0.3798], ["C", 0.0, 0.8333, 0.3798], ["C", 0.0, 0.3333, 0.3798], ["H", 0.1667, 0.6667, 0.3554], ["H", 0.3333, 0.0, 0.3554], ["H", 0.1667, 0.1667, 0.3554], ["H", 0.3333, 0.5, 0.3554], ["H", 0.5, 0.8333, 0.3554], ["H", 0.5, 0.3333, 0.3554], ["H", 0.6667, 0.6667, 0.3554], ["H", 0.8333, 0.0, 0.3554], ["H", 0.6667, 0.1667, 0.3554], ["H", 0.8333, 0.5, 0.3554], ["H", 0.0, 0.8333, 0.3554], ["H", 0.0, 0.3333, 0.3554], ["Si", 0.997, 0.4968, 0.9993], ["Si", 0.1686, 0.8332, 0.0017], ["Si", 0.0018, 0.9993, 1.0], ["Si", 0.165, 0.3293, 0.0006], ["Si", 0.3325, 0.6672, 0.9995], ["Si", 0.3311, 0.1661, 0.9987], ["Si", 0.5023, 0.5011, 0.0007], ["Si", 0.6681, 0.8313, 0.9991], ["Si", 0.4995, 0.0024, 0.9983], ["Si", 0.6675, 0.3346, 0.9997], ["Si", 0.8316, 0.6649, 0.0012], ["Si", 0.8329, 0.1643, 0.9994], ["C", 0.1652, 0.6639, 0.014], ["C", 0.3346, 0.002, 0.014], ["C", 0.1669, 0.1652, 0.0147], ["C", 0.3326, 0.4997, 0.0136], ["C", 0.5007, 0.835, 0.0127], ["C", 0.4993, 0.3316, 0.0133], ["C", 0.6669, 0.6664, 0.0154], ["C", 0.8339, 0.9988, 0.0136], ["C", 0.6665, 0.1667, 0.0133], ["C", 0.8327, 0.4991, 0.0144], ["C", 1.0, 0.832, 0.0143], ["C", 0.9993, 0.3317, 0.0138], ["Si", 0.1661, 0.6655, 0.0571], ["Si", 0.334, 0.0009, 0.057], ["Si", 0.1668, 0.1662, 0.0573], ["Si", 0.3331, 0.5001, 0.057], ["Si", 0.5002, 0.8339, 0.0565], ["Si", 0.4997, 0.3326, 0.0568], ["Si", 0.6667, 0.6667, 0.0576], ["Si", 0.8335, 0.9998, 0.0568], ["Si", 0.6663, 0.1664, 0.0567], ["Si", 0.833, 0.4996, 0.0573], ["Si", 0.9997, 0.8331, 0.0573], ["Si", 0.9997, 0.3329, 0.057], ["C", 0.1667, 0.5, 0.0714], ["C", 0.3333, 0.8333, 0.0714], ["C", 0.1667, 1.0, 0.0714], ["C", 0.3333, 0.3333, 0.0714], ["C", 0.5, 0.6667, 0.0714], ["C", 0.5, 0.1667, 0.0714], ["C", 0.6667, 0.5, 0.0714], ["C", 0.8333, 0.8333, 0.0714], ["C", 0.6667, 1.0, 0.0714], ["C", 0.8333, 0.3333, 0.0714], ["C", 0.0, 0.6667, 0.0714], ["C", 0.0, 0.1667, 0.0714], ["Si", 0.1667, 0.5, 0.1145], ["Si", 0.3333, 0.8333, 0.1145], ["Si", 0.1667, 1.0, 0.1145], ["Si", 0.3333, 0.3333, 0.1145], ["Si", 0.5, 0.6667, 0.1145], ["Si", 0.5, 0.1667, 0.1145], ["Si", 0.6667, 0.5, 0.1145], ["Si", 0.8333, 0.8333, 0.1145], ["Si", 0.6667, 1.0, 0.1145], ["Si", 0.8333, 0.3333, 0.1145], ["Si", 0.0, 0.6667, 0.1145], ["Si", 0.0, 0.1667, 0.1145], ["C", 0.1667, 0.6667, 0.1288], ["C", 0.3333, 0.0, 0.1288], ["C", 0.1667, 0.1667, 0.1288], ["C", 0.3333, 0.5, 0.1288], ["C", 0.5, 0.8333, 0.1288], ["C", 0.5, 0.3333, 0.1288], ["C", 0.6667, 0.6667, 0.1288], ["C", 0.8333, 0.0, 0.1288], ["C", 0.6667, 0.1667, 0.1288], ["C", 0.8333, 0.5, 0.1288], ["C", 0.0, 0.8333, 0.1288], ["C", 0.0, 0.3333, 0.1288], ["Si", 0.1667, 0.6667, 0.1718], ["Si", 0.3333, 0.0, 0.1718], ["Si", 0.1667, 0.1667, 0.1718], ["Si", 0.3333, 0.5, 0.1718], ["Si", 0.5, 0.8333, 0.1718], ["Si", 0.5, 0.3333, 0.1718], ["Si", 0.6667, 0.6667, 0.1718], ["Si", 0.8333, 0.0, 0.1718], ["Si", 0.6667, 0.1667, 0.1718], ["Si", 0.8333, 0.5, 0.1718], ["Si", 0.0, 0.8333, 0.1718], ["Si", 0.0, 0.3333, 0.1718], ["C", 1.0, 0.5, 0.1859], ["C", 0.1667, 0.8333, 0.1859], ["C", 0.0, 0.0, 0.1859], ["C", 0.1667, 0.3333, 0.1859], ["C", 0.3333, 0.6667, 0.1859], ["C", 0.3333, 0.1667, 0.1859], ["C", 0.5, 0.5, 0.1859], ["C", 0.6667, 0.8333, 0.1859], ["C", 0.5, 1.0, 0.1859], ["C", 0.6667, 0.3333, 0.1859], ["C", 0.8333, 0.6667, 0.1859], ["C", 0.8333, 0.1667, 0.1859], ["Si", 1.0, 0.5, 0.229], ["Si", 0.1667, 0.8333, 0.229], ["Si", 0.0, 0.0, 0.229], ["Si", 0.1667, 0.3333, 0.229], ["Si", 0.3333, 0.6667, 0.229], ["Si", 0.3333, 0.1667, 0.229], ["Si", 0.5, 0.5, 0.229], ["Si", 0.6667, 0.8333, 0.229], ["Si", 0.5, 1.0, 0.229], ["Si", 0.6667, 0.3333, 0.229], ["Si", 0.8333, 0.6667, 0.229], ["Si", 0.8333, 0.1667, 0.229], ["C", 0.1667, 0.6667, 0.2433], ["C", 0.3333, 0.0, 0.2433], ["C", 0.1667, 0.1667, 0.2433], ["C", 0.3333, 0.5, 0.2433], ["C", 0.5, 0.8333, 0.2433], ["C", 0.5, 0.3333, 0.2433], ["C", 0.6667, 0.6667, 0.2433], ["C", 0.8333, 0.0, 0.2433], ["C", 0.6667, 0.1667, 0.2433], ["C", 0.8333, 0.5, 0.2433], ["C", 0.0, 0.8333, 0.2433], ["C", 0.0, 0.3333, 0.2433], ["H", 0.1667, 0.6667, 0.2677], ["H", 0.3333, 0.0, 0.2677], ["H", 0.1667, 0.1667, 0.2677], ["H", 0.3333, 0.5, 0.2677], ["H", 0.5, 0.8333, 0.2677], ["H", 0.5, 0.3333, 0.2677], ["H", 0.6667, 0.6667, 0.2677], ["H", 0.8333, 0.0, 0.2677], ["H", 0.6667, 0.1667, 0.2677], ["H", 0.8333, 0.5, 0.2677], ["H", 0.0, 0.8333, 0.2677], ["H", 0.0, 0.3333, 0.2677], ["Al", 0.1565, 0.1647, 0.9395], ["Sc", 0.2138, 0.8207, 0.7491], ["O", 0.6749, 0.8195, 0.9624], ["Sc", 0.1644, 0.0069, 0.6891], ["O", 0.394, 0.4054, 0.7099], ["O", 0.5624, 0.3324, 0.8953], ["O", 0.5398, 0.2659, 0.7101], ["O", 0.3596, 0.1921, 0.8051], ["Sc", 0.6423, 0.4658, 0.739], ["Sc", 0.1787, 0.5665, 0.816], ["O", 0.3923, 0.9854, 0.7683], ["O", 0.8727, 0.5694, 0.7442], ["O", 0.4264, 0.9204, 0.827], ["O", 0.4608, 0.7582, 0.7177], ["O", 0.2804, 0.3997, 0.7676], ["O", 0.1031, 0.825, 0.7845], ["Al", 0.0807, 0.5804, 0.8922], ["O", 0.846, 0.201, 0.6618], ["O", 0.3145, 0.9803, 0.7142], ["O", 0.9741, 0.1443, 0.9117], ["Al", 0.9069, 0.9548, 0.8989], ["O", 0.6751, 0.8792, 0.8262], ["O", 0.1023, 0.0052, 0.9106], ["Sc", 0.0172, 0.8096, 0.9366], ["Sc", 0.4982, 0.1888, 0.9307], ["O", 0.2064, 0.6366, 0.7672], ["O", 0.2843, 0.3156, 0.9133], ["O", 0.9756, 0.8443, 0.7122], ["O", 0.3961, 0.6429, 0.8066], ["O", 0.161, 0.4805, 0.9046], ["Sc", 0.8156, 0.6842, 0.8627], ["O", 0.3656, 0.0328, 0.9009], ["Sc", 0.3896, 0.6344, 0.7628], ["O", 0.3285, 0.1745, 0.661], ["Sc", 0.0101, 0.469, 0.7478], ["Al", 0.6259, 0.915, 0.7327], ["O", 0.7166, 0.1436, 0.8083], ["O", 0.0111, 0.1696, 0.8153], ["O", 0.6351, 0.5561, 0.7789], ["O", 0.6753, 0.6401, 0.7085], ["O", 0.9062, 0.9154, 0.772], ["Al", 0.9001, 0.254, 0.8172], ["O", 0.145, 0.7521, 0.9093], ["O", 0.2031, 0.4264, 0.8407], ["O", 0.731, 0.4601, 0.843], ["O", 0.1703, 0.3174, 0.9633], ["Sc", 0.4935, 0.6214, 0.6884], ["O", 0.488, 0.0087, 0.9603], ["Al", 0.01, 0.3576, 0.6821], ["O", 0.5845, 0.286, 0.7649], ["Sc", 0.8833, 0.9534, 0.819], ["O", 0.8258, 0.6674, 0.9634], ["O", 0.1435, 0.3373, 0.6608], ["O", 0.8725, 0.3814, 0.7065], ["O", 0.2461, 0.2196, 0.8618], ["Sc", 0.2508, 0.3, 0.8134], ["O", 0.9118, 0.3, 0.8573], ["O", 0.8214, 0.7299, 0.819], ["Sc", 0.3184, 0.4949, 0.9362], ["Sc", 0.7527, 0.3363, 0.8732], ["Sc", 0.2889, 0.9851, 0.8074], ["O", 0.9794, 0.4859, 0.9623], ["O", 0.2042, 0.9444, 0.8502], ["Sc", 0.5853, 0.657, 0.8175], ["O", 0.6373, 0.3316, 0.659], ["O", 0.3501, 0.672, 0.6607], ["O", 0.8466, 0.6774, 0.6613], ["O", 0.8301, 0.1648, 0.9625], ["O", 0.7251, 0.938, 0.9035], ["O", 0.7283, 0.2185, 0.915], ["O", 0.1399, 0.6801, 0.7123], ["O", 0.6138, 0.0706, 0.7247], ["O", 0.5071, 0.003, 0.6619], ["Al", 0.4724, 0.3295, 0.6803], ["O", 0.3249, 0.1686, 0.9604], ["Al", 0.5753, 0.7696, 0.8914], ["Sc", 0.3341, 0.8347, 0.935], ["O", 0.4653, 0.4398, 0.8306], ["Al", 0.67, 0.6695, 0.9434], ["Al", 0.7961, 0.1017, 0.9252], ["O", 0.4277, 0.7985, 0.8962], ["Sc", 0.5745, 0.3601, 0.8061], ["O", 0.0091, 0.5064, 0.66], ["Al", 0.5872, 0.9572, 0.8058], ["Sc", 0.4498, 0.4145, 0.8777], ["Sc", 0.9472, 0.6102, 0.6947], ["Al", 0.8134, 0.8079, 0.6863], ["O", 0.1421, 0.6478, 0.8547], ["O", 0.1763, 0.8345, 0.9645], ["O", 0.9242, 0.914, 0.8616], ["Sc", 0.6821, 0.2038, 0.6879], ["O", 0.1264, 0.127, 0.7254], ["O", 0.6727, 0.3382, 0.9615], ["O", 0.514, 0.5154, 0.9638], ["O", 0.8279, 0.7615, 0.9118], ["O", 0.5215, 0.6143, 0.915], ["Sc", 0.1045, 0.3054, 0.8769], ["Al", 0.2299, 0.0624, 0.8797], ["Sc", 0.8855, 0.7191, 0.7773], ["O", 0.0998, 0.3772, 0.7192], ["O", 0.9879, 0.4106, 0.7932], ["Al", 0.9537, 0.9762, 0.735], ["O", 0.0221, 0.0032, 0.9626], ["O", 0.1768, 0.8452, 0.6609], ["Sc", 0.336, 0.8264, 0.6867], ["O", 0.496, 0.4805, 0.6573], ["O", 0.3281, 0.6693, 0.9616], ["O", 0.7904, 0.9374, 0.7163], ["O", 0.6671, 0.8026, 0.6619], ["O", 0.5767, 0.8602, 0.7705], ["Al", 0.4899, 0.1243, 0.7407], ["Sc", 0.3144, 0.8517, 0.8661], ["Al", 0.2247, 0.3208, 0.7306], ["O", 0.9845, 0.9755, 0.662], ["O", 0.6172, 0.6648, 0.8643], ["O", 0.892, 0.4932, 0.9032], ["Al", 0.8314, 0.3835, 0.9387]]}, "definitions": "The barrier for holes is the channel's valence edge less the insulator's, and that for electrons is the insulator's conduction edge less the channel's. By our own rule, the glass's valence edge passes over one filled level for every 20 anions, which in oxides usually puts it 0.2 to 0.7 eV under the highest, and with nitrogen can put it further. Its conduction edge passes over up to as many empty levels that are spread over fewer than ten atoms.", "run_times": ["r²SCAN and HSE06 on the channel's crystal (8 atoms): 8 s on 16 vCPUs (Intel Xeon).", "melt, quench and vibrations of the glass with PET-MAD, 6 runs (115 atoms): 2,468 to 2,528 s each on 4 vCPUs (AMD EPYC).", "r²SCAN relaxation of the glass in the DFT code, 6 runs (115 atoms): 87 to 407 s each on 16 vCPUs (AMD EPYC, Intel Xeon).", "levels of the glass in the DFT code, once with HSE06 and twice with dielectric-dependent PBE0, 6 runs (115 atoms): 326 to 812 s each on 16 vCPUs (AMD EPYC, Intel Xeon).", "melt and quench of the insulator on the channel with PET-MAD, 10 runs (285 atoms): 1,227 to 1,672 s each on 16 vCPUs (AMD EPYC).", "r²SCAN relaxation of the stack in the DFT code, 10 runs (381 atoms): 193 to 464 s each on 16 vCPUs (AMD EPYC, Intel Xeon)."]}